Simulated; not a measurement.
{"formula": "La2CoAg", "space_group": "Amm2", "property": "magnetic ground state among collinear orders", "method": {"name": "r²SCAN", "program": "dft", "known_error": "On metals of V to Ni other than oxides and halides in our tests, it told rightly whether a magnet has a net moment or is an antiferromagnet in 82 of 96, made strong magnets' net moments 14% too large on average, and gave moments to 13 of 22 that have no magnetic order. Its competing phases and elements may have used any of our builds. Put on one zero, their energies agreed within 0.13 meV per atom in nine of ten, but about one magnetic run in fifty ended in another state."}, "notes": ["The moments are spins alone, and a site's is that within a sphere whose radius is about 0.4 of its atom's shortest bond.", "A label such as La1 counts that element's sites, in the structure's order.", "r²SCAN puts the magnetic metals Cr, Fe and Co too low in energy beside many of their compounds, so one that has been made can seem unstable, most of all where that element is among its competing phases.", "Plain r²SCAN's moments in the antiferromagnetic metals that we tested were about right where the measured ones are large, but 1 to 2 μB too high where those are about 2 μB or less. Plain r²SCAN also gives moments, small or large, to many metals that have no magnetic order."], "caution": "Some of these results are doubtful; see the notes after them.", "values": {"magnetic_order": "antiferromagnetic", "kind_of_order_is_decided_in_this_method": true, "net_moment_μB_per_formula_unit": 0.0, "site_moments_μB": {"La1": [0.09, -0.09], "Co": [1.61, -1.61]}, "list_of_orders": [{"order": "the ground state's order (spins opposed in none of the Co–Co pairs at 4.00 Å, all at 4.84 Å and all at 5.82 Å)", "energy_meV_per_magnetic_atom": -36}, {"order": "spins opposed in none of the Co–Co pairs at 4.00 Å, all at 4.84 Å and none at 5.82 Å", "energy_meV_per_magnetic_atom": -15.4}, {"order": "spins opposed in none of the Co–Co pairs at 4.00 Å, none at 4.84 Å and all at 5.82 Å", "energy_meV_per_magnetic_atom": -8.5}, {"order": "parallel spins", "energy_meV_per_magnetic_atom": 0}, {"order": "spins opposed in all of the Co–Co pairs at 4.00 Å, none at 4.84 Å and half at 5.82 Å", "energy_meV_per_magnetic_atom": 31}]}, "structure": {"cell": {"a": 4.819, "b": 3.919, "c": 11.079}, "sites": [["La", "2a", 0, 0, 0], ["La", "2b", 0.5, 0, 0.2817], ["Co", "2a", 0, 0, 0.7243], ["Ag", "2b", 0.5, 0, 0.5689]], "relaxed_in": "r²SCAN", "starting_structure": "a guess, made by putting other elements into a known structure and scaling its cell"}, "ground_state": {"method": "r²SCAN", "program": "dft", "energy_above_hull_meV_per_atom": 126}, "notes_on_the_results": {"notes": ["By their coarse meshes of k-points, the list's energies can be several meV off.", "Another structure of this formula, one from Alexandria in space group P2_1/m, lies 58 meV per atom below the crystal.", "Spins are parallel out to 3.92 Å, and opposed in all of the Co–Co pairs at 4.82 Å and in all at 5.88 Å. The spins form alternating (102) layers, 3.6 Å apart.", "This is the lowest state found from seven collinear starts. The list's distances and energies, per Co, are from rougher runs with fewer k-points, on the structure relaxed from parallel spins. With the two compared states relaxed and with the full k-points, this state lies 51 meV per Co below parallel spins. The list leaves out further states, from +93 up."]}}